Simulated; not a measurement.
{"formula": "Mg5SeS4", "space_group": "I4/mmm", "property": "vacancy", "of": {"defect": "Se vacancy", "charge": 0}, "method": {"name": "r²SCAN supercell, relaxed in a fixed cell", "program": "dft", "known_error": "In 25 pure metals the vacancy's energy was 0.3 eV from the measured one on average and up to 1.1 eV off, and five vacancies other than O's in compounds with a gap were 0.2 to 1.1 eV too low; no alloy or metallic compound was checked, and of magnetic compounds only two oxides, whose O vacancies were 0.3 and 0.9 eV too high."}, "notes": ["It is in a supercell of 90 atoms that repeats every 11.2 Å.", "In the compound the chemical potential of Se is at most its element's, and wherever it is lower, the vacancy costs less by as much.", "Only the neutral defect was calculated, though in a crystal with a gap a charged one may cost less.", "The remaining notes are on the crystal's structure and ground state.", "The gap in r²SCAN is typically 20 to 30% too narrow, by our tests."], "structure": {"cell": {"a": 3.722, "c": 26.274}, "sites": [["Mg", "2a", 0, 0, 0], ["Mg", "4e", 0, 0, 0.2003], ["Mg", "4e", 0, 0, 0.3964], ["Se", "2b", 0, 0, 0.5], ["S", "4e", 0, 0, 0.1018], ["S", "4e", 0, 0, 0.2989]], "relaxed_in": "r²SCAN", "starting_structure": "a calculated one from the Alexandria database"}, "values": {"formation_energy_with_its_atom_put_in_its_element_eV": 4.19, "the_same_with_no_atom_moved_eV": 4.43, "element_as": "trigonal Se (space group P3_121)", "change_of_net_moment_muB": 0.0}, "ground_state": {"method": "r²SCAN", "program": "dft", "energy_above_hull_meV_per_atom": 13, "magnetic_order": "none"}, "notes_on_the_results": {"notes": ["Relaxing moves the nearest atoms: 6 Mg by 0.05 to 0.18 Å inwards.", "The crystal's gap in r²SCAN is 3.22 eV, and the vacancy leaves 2.0 electrons in it, about 1.5 eV above the valence band.", "A learned potential (PET-OMat) gave DFT its first guess. It also pushed the atoms around this vacancy to look for other minima, and the lowest that it reached in that way led DFT to the same energy as another starting structure."]}, "run_times": {"this_property": ["The learned potential PET-OMat, relaxations of a supercell with a vacancy (89 atoms, 1 defect position): 37 s on 16 vCPUs (AMD EPYC).", "r²SCAN relaxation in a fixed cell, 3 runs (9 k-points): from 20 s (90 atoms, 4 steps) to 39 s (89 atoms, 5 steps) on 16 vCPUs (AMD EPYC), summing to 85 s.", "r²SCAN single point, 6 runs (89 atoms, 9 k-points): from 14 s to 82 s (spin-polarised) on 16 vCPUs (AMD EPYC), summing to 3.4 min.", "r²SCAN single point (10 atoms, 81 k-points): 6 s on 4 vCPUs (AMD EPYC).", "Together these used 88 vCPU-minutes.", "Its runs, timed or not, include those on the perfect crystal, but not any shared ones behind its element's energy."]}}